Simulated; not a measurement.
{"formula": "Ca2Pd2Sn", "space_group": "Immm", "property": "relaxed structure and formation energy", "method": {"name": "r²SCAN", "program": "dft", "known_error": "On alloys and other crystals with few anions or none in our tests, it missed measured formation enthalpies by 0.05 eV per atom and volumes by 1.5% on average. Its competing phases and elements may have used any of our builds. Put on one zero, their energies agreed within 0.13 meV per atom in nine of ten, but about one magnetic run in fifty ended in another state."}, "notes": ["A learned potential took the relaxation's first steps, and DFT finished it. No distortion of lower symmetry was looked for, except any that an order of spins or orbitals brings, so the crystal may be unstable against one.", "The values with spin–orbit coupling rest on a further run, with no atom moved. All the others leave it out.", "The hull is built from a list of measured and predicted phases of these elements, in the same method. Most of those were relaxed by a learned potential and then loosely by DFT, which in a few left the potential's cell as it was.", "In our tests the cohesive energies of 22 transition metals missed by 0.4 eV per atom on average, and a compound carries its elements' errors in proportion.", "The states at the Fermi level are averaged over about 0.1 eV.", "The formation energy is relative to fcc Ca, fcc Pd (ferromagnetic in r²SCAN, unlike the real metal; the moments lower that metal by about 10 meV per Pd atom) and grey Sn.", "r²SCAN puts grey tin, the reference for Sn, about 0.1 eV per atom too far below white tin, the metal (against the real difference in Mehl et al., arXiv:2010.07168). So a metal's formation energy can be about 0.1 eV too high for each Sn atom, as our fit to measured intermetallics also finds, with a wide scatter. That changes its energy above the hull only where elemental Sn is a competing phase."], "structure": {"cell": {"a": 4.49, "b": 5.734, "c": 8.879}, "sites": [["Ca", "4i", 0, 0, 0.299], ["Pd", "4g", 0, 0.2629, 0], ["Sn", "2b", 0, 0.5, 0.5]], "relaxed_in": "r²SCAN", "before_relaxation": {"source": "a calculated one from the Alexandria database", "space_group": "Immm", "cell": {"a": 4.504, "b": 5.795, "c": 8.934}, "sites": [["Ca", "4i", 0, 0, 0.299], ["Pd", "4g", 0, 0.2645, 0], ["Sn", "2b", 0, 0.5, 0.5]]}}, "values": {"formation_energy_eV_per_atom": -0.81, "energy_above_hull_meV_per_atom": 6, "cohesive_energy_eV_per_atom": 3.94, "band_gap_eV": 0.0, "states_at_fermi_level_per_eV_per_atom": 0.46, "unenhanced_sommerfeld_coefficient_mJ_per_K2_per_mol_of_atoms": 1.07, "density_g_per_cm3": 5.98, "volume_Å3_per_atom": 22.86, "magnetic_order": "none", "formation_energy_with_spin_orbit_eV_per_atom": -0.807, "band_gap_with_spin_orbit_eV": 0.0, "states_at_fermi_level_with_spin_orbit_per_eV_per_atom": 0.46, "dimensions_of_bonding": 3, "is_polar": false, "nearest_neighbours_Å": {"Pd–Sn": 2.7, "Ca–Pd": 3.05}, "neighbours": {"Ca": "6 Pd (2 at 3.05 and 4 at 3.17 Å), 4 Sn (2 at 3.38 and 2 at 3.48 Å) and 5 Ca (1 at 3.57 and 4 at 3.74 Å)", "Pd": "2 Sn at 2.70 Å, 2 Pd at 2.72 and 3.02 Å and 6 Ca (2 at 3.05 and 4 at 3.17 Å)", "Sn": "4 Pd at 2.70 Å and 8 Ca (4 at 3.38 and 4 at 3.48 Å) [distorted icosahedron]"}, "lowest_mixture_of_other_formulas": [{"formula": "Ca3Pd2Sn2", "space_group": "Pbcm", "share_of_atoms": 0.7, "formation_energy_eV_per_atom": -0.848, "structure_is_from": "Alexandria"}, {"formula": "CaPd2", "space_group": "Fd-3m", "share_of_atoms": 0.3, "formation_energy_eV_per_atom": -0.716, "structure_is_from": "the Materials Project"}], "energy_above_that_mixture_meV_per_atom": -2}, "notes_on_the_results": {"notes": ["The crystal lies 6 meV per atom above another structure of this formula, one from OQMD in space group C2/c. That structure has a formation energy of −0.816 eV per atom and 22.8 Å³ per atom, and is listed with 10 atoms in its primitive cell. On its own mesh of k-points, that structure's gap is zero in r²SCAN.", "No lower state came from starting with parallel spins."]}, "run_times": {"relaxation_and_ground_state": ["The learned potential PET-MAD, first guess at the structure, which DFT may not use (5 atoms): 19 s on 4 vCPUs (AMD EPYC).", "r²SCAN single point, 5 runs (5 atoms): from 4 s (75 k-points, spin-polarised) to 9 s (864 k-points) on 4 vCPUs (AMD EPYC), summing to 32 s.", "r²SCAN relaxation (5 atoms, 384 k-points, 5 steps): 7 s on 4 vCPUs (AMD EPYC).", "r²SCAN single point with band energies (5 atoms, 480 k-points, bands at 322 k-points): 19 s on 4 vCPUs (AMD EPYC).", "r²SCAN single point with density of states (5 atoms, 245 k-points, 1,960-point k-mesh for the density of states): 10 s on 4 vCPUs (AMD EPYC).", "r²SCAN+SOC single point with density of states (5 atoms, 245 k-points, 1,960-point k-mesh for the density of states): 23 s on 16 vCPUs (AMD EPYC).", "Together these used 12 vCPU-minutes."]}}